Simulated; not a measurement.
{"fragment": "cyclo[CH2CH2CH2CH2CH]", "formula": "C5H9", "face": "Mo₅Si₃(110)", "about": "Part of a network of reactions for the thermal atomic layer deposition of Mo5Si3 on itself. The slab was cut from the crystal at rev-vdW-DF2's lattice (a = 9.661, c = 4.905 Å), and is 6.8 Å thick, with its lowest 39% of atoms held and Si outermost. In rev-vdW-DF2 it had the lowest surface energy of 18 endings of 3 low-index faces that aren't polar, each in its smallest cell, at chemical potentials midway between those of the film's equilibria with its two neighbouring solids. In rev-vdW-DF2's tests of this slab with Cl, CO and an adatom, a finer k-mesh than the energies' moved an energy of adsorption by up to 0.01 eV (0.7%), a wider cell (where the site was the same) by 0.010 eV (0.5%), and more held layers by 0.11 eV (5.8%), where the percentages are of those energies' mean size.", "method": "Plane-wave PAW DFT. rev-vdW-DF2 made the structures and vibrations, from starts that learned potentials proposed, and r²SCAN+rVV10, optB88-vdW and RPBE are single points on those structures. optB88-vdW is close kin to rev-vdW-DF2, so their agreement shows little, and RPBE has no dispersion, so it binds large fragments too weakly. A star marks what is adsorbed. Each fragment is alone in its cell on a clean face, where a film that grows is crowded and rough. Energies are electronic, with no zero-point energy unless they say so. The slab is Mo30Si24, with its lowest 21 atoms held, in a cell of 1.01 nm² by 25 Å, with a dipole correction. Its k-mesh is 2×2 shifted for structures and 3×3 for energies, which are extrapolated from a Gaussian smearing of 0.2 eV. Each energy had a search for lower electronic states. rev-vdW-DF2's also tested for a magnet, and the other methods have spin only where it found one. Free molecules and solids were relaxed in rev-vdW-DF2 too, in cells and meshes of their own, and each method has one cutoff for them and the slab. Atoms count as bonded within 1.22 times the sum of their covalent radii plus 0.1 Å, and hollows of different stacking aren't told apart. Wavenumbers are with the slab held still, so by the reduced mass the stretch of a bond to one of its atoms is too low, by up to about half where that atom is much the lighter.", "search": "The learned potential PET-MAD relaxed 112 starts, which were made by docking it at random sites. It then tried 96 changes to the lowest. Another learned potential relaxed 144 more starts. DFT relaxed 5 of the proposed structures.", "known_errors": ["Against 9 binding energies of H, O and small molecules on Ru, Rh and Ir, derived from measurements, the mean absolute error was 0.33 eV (29% of the mean size) in rev-vdW-DF2, 0.49 (43%) in r²SCAN+rVV10, 0.33 (29%) in optB88-vdW and 0.29 (25%) in RPBE. In rev-vdW-DF2, all of them were too strong. RPBE's error is mostly that of NH₃ and two alkanes, which it binds too weakly or not at all. In rev-vdW-DF2, 7 differences between them of over 0.2 eV (0.61 on average) were 25% off, and 100% had the right sign. So rev-vdW-DF2 missed our pass mark (0.2 eV and 25%, with differences under 50% off and 85% right in sign). Trends between faces are barely tested. No measured case had a halogen, a precursor or a large ligand, or was on Mo or a compound.", "A random 75 early fragments were searched again, about three times as hard and from another seed. In rev-vdW-DF2 that found a state over 0.1 eV lower (3% of a mean formation energy) in 6 of them, by at most 0.8 eV. The larger ones among them had had about 50 to 65 starts on PET-MAD, where later ones have 112."], "first_starts_that_became_something_else_on_PET-MAD": {"cyclo[CH2CH2CH2CHCH]* + H*": 1}, "formation_energy_eV": {"reaction": "5 CH4(g) → cyclo[CH2CH2CH2CH2CH]* + 5.5 H2(g)", "rev-vdW-DF2": 3.3, "r²SCAN+rVV10": 3.77, "optB88-vdW": 3.27, "RPBE": 4.69, "range": "1.42 eV, 38% of their mean size (0.50 eV without RPBE)", "signs": "agree"}, "in_rev-vdW-DF2": {"bonded": "C to 1 Si", "bonds_to_the_slab_Å": {"C1–Si(s)": [1.93]}, "own_bonds_Å": {"C1–C3": 1.56, "C3–C6": 1.54, "C6–C9": 1.53, "C1–C12": 1.55, "C9–C12": 1.54}, "bader_charge_e": -0.59, "bader_charges_e": {"C1": -0.62, "C3": 0.03, "C6": 0.04, "C9": 0.04, "C12": 0.03}, "work_function_eV": {"clean": 4.92, "with_it": 4.43}, "largest_move_of_a_slab_atom_Å": 0.12, "poses_and_their_eV_above_it_on_the_structures_mesh": [["C to 1 Si", 0.0], ["C to 1 Si", 0.02]], "structure_Å": "C1 0.00 0.00 2.05; H2 0.74 -0.77 2.32; C3 0.43 1.36 2.67; H4 1.32 1.21 3.30; H5 0.71 2.12 1.91; C6 -0.76 1.82 3.53; H7 -0.47 2.48 4.35; H8 -1.48 2.37 2.90; C9 -1.40 0.50 3.98; H10 -0.79 0.05 4.78; H11 -2.43 0.63 4.37; C12 -1.35 -0.37 2.72; H13 -1.44 -1.45 2.92; H14 -2.21 -0.10 2.07; Si(s) -0.07 -0.04 0.12"}, "run_times": ["a search for a fragment's poses with the learned potential PET-MAD (68 atoms): 678 s on 16 vCPUs (Intel Xeon).", "relaxations with a learned potential, and not DFT (68 atoms): 25 s on one shared H100.", "rev-vdW-DF2 relaxation of a slab, 6 runs (54 to 68 atoms): 20 to 301 s each on 16 vCPUs (AMD EPYC, Intel Xeon).", "rev-vdW-DF2 single point on a slab, with a search for lower electronic states, 3 runs (54 to 68 atoms): 17 to 200 s each on 16 vCPUs (AMD EPYC, Intel Xeon).", "r²SCAN+rVV10 single point on a slab, with a search for lower electronic states, 2 runs (54 to 68 atoms): 51 to 113 s each on 16 vCPUs (AMD EPYC, Intel Xeon).", "optB88-vdW single point on a slab, with a search for lower electronic states, 2 runs (54 to 68 atoms): 41 to 68 s each on 16 vCPUs (Intel Xeon).", "RPBE single point on a slab, with a search for lower electronic states, 2 runs (54 to 68 atoms): 28 to 41 s each on 16 vCPUs (AMD EPYC, Intel Xeon).", "rev-vdW-DF2 force constants of an adsorbate by finite differences in the DFT code, 3 runs (68 atoms): 298 to 578 s each on 16 vCPUs (AMD EPYC, Intel Xeon)."]}